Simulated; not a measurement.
{"formula": "Ta2Nb5Fe", "space_group": "Pbam", "property": "magnetic ordering temperature, exchange couplings and magnons", "method": {"name": "r²SCAN linear response, with a classical Monte Carlo", "program": "The DFT code and UppASD 6.0.2"}, "notes": ["The spins are turned slightly, with all the electrons free to relax, and the energy is mapped on E = −Σ J e·e over pairs of unit vectors, so a positive J favours parallel spins.", "The Curie–Weiss temperature is much rougher than an ordering temperature, and can have the wrong sign where couplings compete.", "A coupling's neighbours are the number of such pairs that an atom of its first site has, on average.", "An element's sites are numbered as they come in the structure.", "The values leave out spin–orbit coupling.", "The remaining notes are on the crystal's structure and ground state.", "r²SCAN puts the magnetic metals Cr, Fe and Co too low in energy beside many of their compounds, so one that has been made can seem unstable, most of all where that element is among its competing phases.", "r²SCAN can give a metal moments that are too large, or that the real one lacks, and can choose the wrong order."], "caution": "Some of these results are doubtful; see the notes after them.", "structure": {"cell": {"a": 6.475, "b": 12.984, "c": 3.268}, "sites": [["Ta", "4g", 0.233, 0.38, 0], ["Nb", "2b", 0, 0, 0.5], ["Nb", "4g", 0.2457, 0.1232, 0], ["Nb", "4h", 0.0139, 0.749, 0.5], ["Fe", "2d", 0, 0.5, 0.5]], "relaxed_in": "r²SCAN", "starting_structure": "a calculated one from the Alexandria database"}, "values": {"neel_temperature_K": 214, "mean_field_temperature_K": 446, "curie_weiss_temperature_K": 396, "model_keeps_the_order": true, "magnon_bandwidth_meV": 221, "fastest_magnon_speed_km_per_s": 17, "slowest_magnon_speed_km_per_s": 2.8, "mean_spins_by_hirshfeld_partitioning_μB": {"Fe": 1.87}, "chief_couplings": [{"pair": "Fe–Fe", "distance_Å": 3.27, "neighbours": 2, "spins": "parallel", "J_meV": 42.4}, {"pair": "Fe–Fe", "distance_Å": 6.47, "neighbours": 2, "spins": "parallel", "J_meV": 6.1}, {"pair": "Fe–Fe", "distance_Å": 6.54, "neighbours": 2, "spins": "parallel", "J_meV": 6.7}, {"pair": "Fe–Fe", "distance_Å": 7.25, "neighbours": 4, "spins": "parallel", "J_meV": -1.0}, {"pair": "Fe–Fe", "distance_Å": 7.25, "neighbours": 4, "spins": "opposed", "J_meV": 0.9}, {"pair": "Fe–Fe", "distance_Å": 7.96, "neighbours": 8, "spins": "opposed", "J_meV": -1.7}]}, "ground_state": {"method": "r²SCAN", "program": "dft", "energy_above_hull_meV_per_atom": 54, "magnetic_order": "antiferromagnetic"}, "notes_on_the_results": {"notes": ["In this calculation it is a metal. The moments on Ta (0.25 μB) and Nb2 (0.24 μB) count as induced, and not as spins. Induced moments are by Hirshfeld's partitioning. The spins of Fe are given the atoms' own moments, by Hirshfeld's partitioning, since the DFT code's figure for the moment that turns with each is much smaller, or of the other sign. The magnons depend on that choice, and are rough.", "All of one atom's couplings add up to: Fe +115 meV. In such a sum each counts as positive where it favours this order. The model fades them out between 12 and 24 Å, and each sum is of the faded ones, though the chief couplings are given whole. In the model, parallel spins lie 6.5 meV per spin above this order, with the structure held.", "In the model this order is stable against every small turn, so no spiral, canting or other order lies lower.", "The magnons are from linear spin-wave theory without anisotropy. The higher magnons would be broadened by the electrons' spin flips.", "The response is on a k-mesh of 320 points, with a smearing of 0.1 eV.", "A metal's distant couplings converge slowly. In our test on 142 metals of up to 16 atoms, by the force theorem, a k-mesh 1.5 times as fine, with the couplings faded out by 36 Å, changed the mean-field temperature by a median 1%. It changed those stiffnesses and magnon speeds that we would give as values by a median 3%, and one in ten by over 14%, and it reversed the order's stability against small turns in 9 of the metals."]}, "run_times": {"this_property": ["r²SCAN single point (16 atoms, 64 k-points, spin-polarised, light settings): 20 s on 16 vCPUs (Intel Xeon).", "r²SCAN single point with exchange couplings (16 atoms, 320 k-points, spin-polarised): 18 min on 16 vCPUs (Intel Xeon).", "UppASD, classical Heisenberg Monte Carlo temperature scan with the model's ground state and spin waves (2 spins and 438 couplings per cell, supercells of some thousands of spins): 3.3 min on 2 vCPUs (Intel Xeon).", "Together these used 5.1 vCPU-hours."]}}